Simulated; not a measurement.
{"formula": "FeSO4", "space_group": "Pnma", "property": "dielectric response", "method": {"name": "r²SCAN+U (U = 2.5 eV on Fe) finite displacements for the vibrations and the Born charges, by forces and Berry phases, and HSE06 perturbation theory for the electronic permittivity, at 0 K, in its magnetic order", "program": "dft", "known_error": "In our tests of this method on magnetic insulators in which HSE06 gave a value, most of them with a U, the electronic permittivity was typically 5% from the measured one (12 crystals, whose mean errors reached 10%), and the static one typically 7% (15, many measured at room temperature, whose mean errors reached 21%)."}, "notes": ["Perturbation theory here doesn't take r²SCAN with spin, so the electronic permittivity is HSE06's, on the same structure.", "The indices and the reflectance, at normal incidence, hold well below the gap and above the vibrations, and the polarisability is by Clausius and Mossotti's relation. A single permittivity is a mean over directions, and the single index and the reflectance follow from the mean electronic permittivity. The principal indices are listed lowest first, and the birefringence is their spread.", "Tensors have x along a and y in the plane of a and b, and a Born tensor is that of the atom at its site's listed position, with a row for each direction of the field. An element's sites are numbered in the structure's order.", "The listed frequencies are harmonic, at Γ and transverse, with each degenerate set given once. Stability away from Γ wasn't calculated.", "The remaining notes are on the crystal's structure and ground state.", "In our tests on oxides, the gap in r²SCAN with a U missed measured ones by 0.5 eV on average, and was about as often too wide as too narrow.", "r²SCAN+U can choose the wrong magnetic order, or give one to a crystal that really has none."], "structure": {"cell": {"a": 8.752, "b": 6.8, "c": 4.808}, "sites": [["Fe", "4a", 0, 0, 0], ["S", "4c", 0.1777, 0.25, 0.4769], ["O", "4c", 0.1217, 0.25, 0.7682], ["O", "4c", 0.3488, 0.25, 0.4685], ["O", "8d", 0.1255, 0.0701, 0.3377]], "relaxed_in": "r²SCAN+U (U = 2.5 eV on Fe)", "starting_structure": "a measured one from the Crystallography Open Database"}, "values": {"static_permittivity": 7.69, "electronic_permittivity": 2.8, "ionic_permittivity": 4.88, "refractive_index": 1.67, "principal_refractive_indices": [1.668, 1.676, 1.679], "birefringence": 0.011, "reflectance_below_the_gap": 0.064, "electronic_polarisability_Å3_per_formula_unit": 6.41, "static_permittivity_tensor": [[8.21, 0, 0], [0, 7.47, 0], [0, 0, 7.37]], "electronic_permittivity_tensor": [[2.82, 0, 0], [0, 2.78, 0], [0, 0, 2.81]], "born_charges_e": [{"site": "Fe", "mean": 2.51, "tensor": [[2.46, -0.2, 0.32], [0.23, 2.5, 0.37], [0.2, -0.16, 2.57]]}, {"site": "S", "mean": 3.96, "tensor": [[4.14, 0, -0.22], [0, 3.65, 0], [0.24, 0, 4.07]]}, {"site": "O1", "mean": -1.63, "tensor": [[-1.26, 0, 0.7], [0, -1.23, 0], [0.67, 0, -2.39]]}, {"site": "O2", "mean": -1.69, "tensor": [[-2.81, 0, 0.07], [0, -1.35, 0], [-0.16, 0, -0.91]]}, {"site": "O3", "mean": -1.58, "tensor": [[-1.27, -0.45, -0.44], [-0.49, -1.79, -0.73], [-0.51, -0.71, -1.67]]}], "infrared_active_frequencies_cm-1": [67, 101, 122, 141, 144, 167, 177, 178, 209, 219, 224, 244, 311, 322, 338, 459, 463, 479, 583, 584, 593, 601, 677, 989, 993, 1045, 1068, 1100, 1123, 1141], "permittivity_that_each_adds": [0.01, 0.35, 0.12, 0.45, 0.92, 0.0, 0.88, 0.25, 0.13, 0.06, 0.01, 0.25, 0.17, 0.18, 0.23, 0.02, 0.04, 0.0, 0.05, 0.01, 0.03, 0.0, 0.07, 0.02, 0.05, 0.17, 0.01, 0.2, 0.03, 0.15], "other_optical_frequencies_cm-1": [85, 112, 120, 135, 138, 145, 148, 157, 181, 195, 201, 217, 219, 229, 249, 264, 326, 330, 433, 455, 482, 487, 490, 578, 580, 588, 599, 667, 676, 687, 990, 992, 1032, 1086, 1089, 1163, 1173, 1191, 1208], "highest_polar_longitudinal_frequency_cm-1": 1239}, "measured": ["Measured on FeSO4 (phase not stated): static permittivity 14.2 (288 K)."], "ground_state": {"method": "r²SCAN+U", "program": "dft", "energy_above_hull_meV_per_atom": 0, "magnetic_order": "antiferromagnetic"}, "notes_on_the_results": {"notes": ["Of the 4.88 that the ions add to the mean permittivity, 0.92 comes from the vibration at 144 cm⁻¹ (kinetic energy 65% Fe and 32% O), 0.88 from that at 177 cm⁻¹ (64% Fe and 31% O) and 0.45 from that at 141 cm⁻¹ (50% O and 47% Fe). The lowest vibration that adds 0.1 or more is at 101 cm⁻¹ (95% Fe), and adds 0.35. The polar vibrations' mean frequency, weighted by what each adds and taken over inverse squares, is 174 cm⁻¹.", "The lowest optical vibration's kinetic energy is 49% O, 34% Fe and 17% S, and the highest one's 56% O and 44% S.", "The structure's symmetry forbids piezoelectricity.", "For comparison, the crystal was relaxed again and calculated wholly in PBEsol, with a U of 3.5 eV on Fe. Its volume there is 0.4% smaller. That gives a mean electronic permittivity of 3.14 and a static one of 8.76, with the lowest vibration at 65 cm⁻¹. That relaxation, and any run in PBEsol with phonons or Berry phases, count in this record's times, but not in its values."]}, "run_times": {"this_property": ["r²SCAN+U finite-difference Γ-point phonons with their ground state (24 atoms, 36 k-points, spin-polarised): 24 min on 16 vCPUs (AMD EPYC).", "r²SCAN+U single point with Berry-phase polarisation, 16 runs (24 atoms, 60 k-points, spin-polarised): 90 s to 10 min each on 4 vCPUs, summing to 71 min.", "r²SCAN+U single point with Berry-phase polarisation, 6 runs (24 atoms, 60 k-points, spin-polarised): 67 s to 2.2 min each on 16 vCPUs (AMD EPYC), summing to 9.3 min.", "HSE06 single point (24 atoms, 12 k-points, spin-polarised): 3.0 min on 16 vCPUs (AMD EPYC).", "HSE06 DFPT permittivity and Born charges with their ground state (24 atoms, 12 k-points, spin-polarised): 10 min on 16 vCPUs (AMD EPYC).", "PBEsol+U single point, 5 runs (24 atoms, spin-polarised): from 13 s (24 k-points, light settings) to 59 s (144 k-points) on 4 vCPUs (Intel Xeon), summing to 2.0 min.", "PBEsol+U search for the lowest filling of the orbitals, 2 runs (24 atoms, 12 k-points, spin-polarised, light settings): 7 to 22 s each on 4 vCPUs (AMD EPYC 9R45).", "PBEsol+U relaxation (24 atoms, 36 k-points, spin-polarised, 6 steps): 22 s on 4 vCPUs (AMD EPYC 9R45).", "PBEsol+U single point with band energies, 2 runs (24 atoms, 144 k-points, spin-polarised): 36 s (bands at 6 k-points) and 65 s (bands at 96 k-points) on 4 vCPUs.", "PBEsol+U DFPT Γ-point phonons, permittivity and Born charges with their ground state (24 atoms, 36 k-points, spin-polarised): 76 s on one H100 GPU.", "Together these used 17 vCPU-hours and 76 s of an H100."]}}